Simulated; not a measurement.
{"formula": "CaScNi2Ge2", "space_group": "P-3m1", "property": "optical response and colour of a metal", "method": {"name": "r²SCAN", "program": "dft", "known_error": "In our tests on 21 metals, its reflectance near 633 nm missed the measured one by 4 percentage points in the median, but by 19 to 28 in copper, TiN and AuAl₂, and in an earlier test by 38 in VN."}, "notes": ["The spectrum is that of independent particles, without local fields or spin–orbit coupling. The free electrons' damping isn't calculated, but taken as 0.1 eV. The transitions between bands are smeared by 0.1 eV, and their lifetimes, which would smooth peaks and dips, are left out.", "A reflectance is a flat surface's at normal incidence, and the colour is that of its mirror reflection in daylight. They and ε are means over polarisations. The film is free-standing and has that mean ε, and the sunlight is AM1.5G. The sphere is far smaller than the wavelength, and a value for a range is a mean over photon energy. The dip is the lowest clear local minimum from 390 to 750 nm, and its place is only rough.", "The lowest plasmon is taken as the first energy at which ε₁ rises through zero with an ε₂ under 2, or under 5 if that zero is sharp. The strongest peak of energy loss can lie far higher. Over 8 eV ε₁ often grazes zero, so the plasmon can be many eV wide, and another zero could have counted. Its energy hasn't been tested against measurement."], "values": {"unscreened_plasma_energy_of_free_electrons_eV": 3.92, "least_unscreened_plasma_energy_over_polarisations_eV": 2.46, "polarisation_of_plasmon_and_onset": "across c", "lowest_plasmon_eV": 15.19, "interband_onset_eV": null, "reflectance_percent": {"450 nm": 37, "550 nm": 49, "633 nm": 47, "650 nm": 46}, "permittivity_at_633_nm": {"ε1": 6.2, "ε2": 16}, "dip_in_reflectance": {"wavelength_nm": 480, "reflectance_percent": 35}, "interband_ε2": {"0.5 eV": 34, "0.75 eV": 23, "1 eV": 9.9, "1.25 eV": 7.0, "1.5 eV": 14, "2 eV": 17, "3 eV": 11, "5 eV": 8.6}, "colour_CIELAB": {"L*": 74, "a*": 0, "b*": 12, "C*": 12}, "sunlight_absorbed_by_an_opaque_piece_percent": 51, "daylight_through_a_10_nm_film_percent": 32, "width_of_hyperbolic_range_eV": 0.58, "absorption_of_a_small_sphere_in_water_um2_per_um3": {"400 to 700 nm": 17, "700 to 1350 nm": 8.9}, "mean_interband_ε2_from_800_to_2500_nm": 17}, "structure": {"cell": {"a": 4.175, "c": 6.93}, "sites": [["Ca", "1a", 0, 0, 0], ["Sc", "1b", 0, 0, 0.5], ["Ni", "2d", "1/3", "2/3", 0.3209], ["Ge", "2d", "1/3", "2/3", 0.7065]], "relaxed_in": "r²SCAN", "starting_structure": "a guess, made by putting other elements into another crystal's structure, and relaxing or resizing it with learned potentials"}, "ground_state": {"method": "r²SCAN", "program": "dft", "energy_above_hull_meV_per_atom": 0, "magnetic_order": "none"}, "notes_on_the_results": {"notes": ["The free electrons' plasma energy is 3.92 eV (4.5 across c and 2.5 along c). The plasmon is given for light polarised across c, where the crystal conducts best. That polarisation's ε₁ first rises through zero at 1.42 eV, but with an ε₂ of 5.8 that is too damped to count as a plasmon. The lowest zero that is sharp, or has little loss, is the plasmon at 15.19 eV. By axis, the lowest plasmons are: none under 8 eV (a zero at 1.42 eV is too damped) across c and 6.26 eV (a zero at 0.47 eV is too damped) along c.", "Up to 8 eV, the mean ε₂ of the transitions between bands has local peaks of 41 at 0.6 eV, 17 at 2.0 eV and 11 at 3.0 eV. For light polarised across c, the ε₂ of the transitions between bands is already over 1 at 0.3 eV, the lowest energy that is looked at, so no onset is given. A clear window, in which it stays under 1 just above the plasmon, is looked for only where the plasmon lies under 5 eV.", "At 633 nm, by axis, ε is 10 + 15i across c and −2.1 + 20i along c. Depending on the polarisation, it reflects 43% across c and 56% along c, a contrast of 12 points by the unrounded values.", "Between 0.5 and 5 eV, a small sphere of it in water absorbs with its most prominent peak at 1.33 eV, where its cross-section for each volume is 18 μm² per μm³ and ε is −3.3 + 5.6i for the polarisation that absorbs most. By 5 eV that cross-section has risen further, to 54. The sphere's plasmon needs ε₁ near −3.5 and a small ε₂.", "From 0.69 eV to 1.27 eV the crystal is hyperbolic: ε₁ is negative for one polarisation and positive for another, and in both larger in size than ε₂. The loss matters least at 1.11 eV, where ε is −14 + 8.0i across c and 17 + 9.9i along c. Its lower end is set by the negative ε₁, and just beyond it ε is −49 + 50i across c. Its upper end is set by the negative ε₁, and just beyond it ε is −5.4 + 5.7i across c."]}, "run_times": {"this_property": ["r²SCAN single point with independent-particle optics (6 atoms, 756 k-points, 96 bands, k·p interpolation between the k-points): 60 s on 4 vCPUs (AMD EPYC)."]}}